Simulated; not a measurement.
{"formula": "Mg2Ni4Ga3", "space_group": "Cmce", "property": "electric field gradients and quadrupole couplings", "method": {"name": "r²SCAN", "program": "our DFT code", "known_error": "In our tests on 74 crystals, 83 quadrupole couplings of various elements lay typically 10% from the measured ones, and within 25% four times in five, though small ones can be far off."}, "notes": ["The gradients are for atoms at rest. Vzz is the tensor's principal value of largest size. A coupling is the size of eQVzz/h, for the isotope's tabulated quadrupole moment Q (Stone, IAEA, INDC(NDS)-0833, 2021). A site's number counts its element's sites in the structure's order."], "caution": "Some of these results are doubtful; see the notes after them.", "structure": {"cell": {"a": 5.181, "b": 14.185, "c": 6.789}, "sites": [["Mg", "8f", 0, 0.0959, 0.4036], ["Ni", "8e", 0.25, 0.4296, 0.25], ["Ni", "8f", 0, 0.1697, 0.0158], ["Ga", "4a", 0, 0, 0], ["Ga", "8e", 0.25, 0.2616, 0.25]], "relaxed_in": "r²SCAN", "starting_structure": "a calculated one from the Alexandria database"}, "values": {"sites": {"Mg": {"Vzz_1e21_V_per_m2": 0.82, "asymmetry": 0.63, "isotope": "25Mg", "quadrupole_coupling_size_MHz": 3.96, "highest_NQR_line_MHz": 1.11}, "Ni1": {"Vzz_1e21_V_per_m2": -2.57, "asymmetry": 0.96, "isotope": "61Ni", "quadrupole_coupling_size_MHz": 10.1, "highest_NQR_line_MHz": 5.77}, "Ni2": {"Vzz_1e21_V_per_m2": -1.82, "asymmetry": 0.96, "isotope": "61Ni", "quadrupole_coupling_size_MHz": 7.11, "highest_NQR_line_MHz": 4.07}, "Ga1": {"Vzz_1e21_V_per_m2": -9.04, "asymmetry": 0.16, "Vzz_axis": "at 36° to its shortest bond (to Ni)", "isotope": "69Ga", "quadrupole_coupling_size_MHz": 37.4, "highest_NQR_line_MHz": 18.8}, "Ga2": {"Vzz_1e21_V_per_m2": 2.53, "asymmetry": 0.4, "Vzz_axis": "towards a neighbouring Ga", "isotope": "69Ga", "quadrupole_coupling_size_MHz": 10.5, "highest_NQR_line_MHz": 5.37}}}, "ground_state": {"method": "r²SCAN", "program": "our DFT code", "energy_above_hull_meV_per_atom": 63, "magnetic_order": "none"}, "notes_on_the_results": {"notes": ["By Löwdin's projections, Ga1's p orbital along the axis of Vzz holds 1.02 electrons, and the two across it 1.03 each on average; Ga2's p orbital along the axis of Vzz holds 0.80 electrons, and the two across it 0.94 each on average. These counts move charge from anions to cations, so they compare only between sites with like neighbours, and to about 0.03 electron. In our tests an imbalance of under 0.2 electron followed the gradient poorly.", "The gradient at Ni1 and Ni2 is less sure than the known error says. In our repeats of gradients over 0.3 × 10²¹ V/m² that passed our other checks, our DFT code's and VASP's sizes differed by over a quarter at 17 of 48 sites of Ni and 12 of 44 of Ir, against 4% of all others.", "At Mg, Ni1 and Ni2, a coarser mesh of k-points may change the gradient by up to a quarter, or by 0.04 × 10²¹ V/m² where it is small.", "Where the asymmetry is near 1, Vzz's sign and axis say little."]}, "run_times": {"this_property": ["Our DFT code, r²SCAN single point with electric field gradients, 2 runs (18 atoms): 19 s (360 k-points) and 50 s (756 k-points) on 16 vCPUs (Intel Xeon).", "Our DFT code, r²SCAN single point (18 atoms, 360 k-points): 51 s on 16 vCPUs (Intel Xeon).", "Together these used 32 vCPU-minutes."]}}